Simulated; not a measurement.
{"material": "TiAl(101) on Ti-ended Ti₂AlC(0001) (211 MAX structure)", "family": "metal films on conducting carbides and nitrides", "design": {"metal": "TiAl(101)", "substrate": "Ti2AlC(0001):Ti"}, "interface": "TiAl(101) on Ti-ended Ti₂AlC(0001) (211 MAX structure)", "metal_structure": "L1₀", "model": "A clean film on a clean face, at 0 K. It is strained to a common cell with at least six of its atoms to a layer, and never to a smaller one or a multiple of that, even where the two lattices match, so it usually meets the face at many different sites. The work of adhesion is the work to part them, or twice the metal's surface energy if that is less. The contact angle follows from it by the Young–Dupré equation.", "method": "r²SCAN+rVV10 with PAW at 450 eV, in the DFT code. The learned potential PET-MAD searched for the face's reconstruction and the film's placing, and DFT relaxed the lowest that it found, with the ceramic's lower half held and the film's outer layers rigid. There is no dipole correction. Each material's crystal and surface energy, and an insulator's band edges, were calculated once beforehand, and aren't among this design's timed runs.", "check_against_measurements": {"summary": "The work of adhesion was compared with published wetting, mostly read at second hand (Samsonov 1980, Xiao 1996, Nicholas 1998, Frage 2002, and others). Nearly all is of liquid drops, whose works were divided by 0.78, the median ratio of the liquids' measured tensions to the calculated surface energies. Only six pairs on these crystals were scored, too few for a verdict. Changes between Ag, Cu, Co and Ni on TiN were 0.89 J/m² off, against 1.68 for predicting none. The one change of substrate was 2.7 J/m² off, against a single doubtful angle for Co on ZrN, so the least change is supported only for a change of metal. On TiN and TiC, Ag, Cu, Co and Sn came out 0.5 to 1.2 J/m² too high. Pairs that reacted in the laboratory or were disputed were left out, though some are allowed here, such as Co on TiC. The angle was not scored, and the height is unchecked. Those six are all on the rock salt structure. Two that were found later, Cu on Mo₂C and Ag on Ti₂SnC, were missed by 0.1 and 0.2 J/m². The second was calculated to wet fully, so its value is just twice silver's surface energy. The other structures are unchecked, as are films of Sb, Bi and compounds.", "properties": {"work of adhesion": {"bar": "missed, with an error in a change of 1.30 J/m² where at most 0.45 was allowed, on 4 independent changes where 8 were needed", "least_change_taken_as_resolved": "1.5 J/m²"}}}, "warnings": ["This face's ending names its highest atoms, or an ionic crystal's highest cation, which needn't make up its whole outer plane.", "The film is perfectly ordered, and none of its elements is let gather at a face. Its contact angle is only formal."], "work_of_adhesion_J_per_m2": 4.09, "work_to_part_J_per_m2": 4.11, "work_to_part_before_sides_relax_J_per_m2": 4.16, "work_to_part_by_PET_MAD_J_per_m2": 3.69, "contact_angle_degrees": 0, "metal_surface_energy_J_per_m2": 2.05, "ceramic_surface_energy_mean_of_both_faces_J_per_m2": 2.33, "first_layer_above_highest_ceramic_atom_angstrom": 2.46, "first_layer_to_nearest_ceramic_atom": {"Al–Al": {"least_angstrom": 7.08, "mean_angstrom": 7.11}, "Al–Ti": {"least_angstrom": 2.77, "mean_angstrom": 2.79}, "Al–C": {"least_angstrom": 3.59, "mean_angstrom": 3.68}, "Ti–Al": {"least_angstrom": 7.16, "mean_angstrom": 7.21}, "Ti–Ti": {"least_angstrom": 2.64, "mean_angstrom": 2.74}, "Ti–C": {"least_angstrom": 3.82, "mean_angstrom": 3.91}}, "in_the_top_angstrom_of_a_cell_of_the_bare_face": "1 Ti", "area_angstrom2": 80.5, "film_principal_strains": [0.0303, -0.0589], "angle_as_laid_between_film_shortest_in_plane_bond_and_face_shortest_repeat_degrees": 30.0, "k_mesh": [5, 2, 1], "crystals": ["Ti₂AlC is indexed in P63/mmc, with a = 3.049 Å, c = 13.687 Å, as DFT relaxed it. It started from the Materials Project's entry mp-12990, which PET-MAD relaxed first.", "TiAl is indexed in P4/mmm, with a = 2.806 Å, c = 4.057 Å, as DFT relaxed it. It started from the Materials Project's entry mp-1953, which PET-MAD relaxed first."], "structure_relaxed_by_PET_MAD": {"cell_angstrom": [[-4.574, 2.641, 0.0], [-7.624, -13.204, 0.0], [0.0, 0.0, 31.856]], "elements": ["Al", "Al", "Al", "Al", "Al", "Al", "Al", "Al", "Al", "Al", "Ti", "Ti", "Ti", "Ti", "Ti", "Ti", "Ti", "Ti", "Ti", "Ti", "C", "C", "C", "C", "C", "C", "C", "C", "C", "C", "Ti", "Ti", "Ti", "Ti", "Ti", "Ti", "Ti", "Ti", "Ti", "Ti", "Al", "Al", "Al", "Al", "Al", "Al", "Al", "Al", "Al", "Al", "Ti", "Ti", "Ti", "Ti", "Ti", "Ti", "Ti", "Ti", "Ti", "Ti", "C", "C", "C", "C", "C", "C", "C", "C", "C", "C", "Ti", "Ti", "Ti", "Ti", "Ti", "Ti", "Ti", "Ti", "Ti", "Ti", "Ti", "Ti", "Ti", "Ti", "Ti", "Ti", "Al", "Al", "Al", "Al", "Al", "Al", "Ti", "Ti", "Ti", "Ti", "Ti", "Ti", "Al", "Al", "Al", "Al", "Al", "Al", "Ti", "Ti", "Ti", "Ti", "Ti", "Ti", "Al", "Al", "Al", "Al", "Al", "Al", "Ti", "Ti", "Ti", "Ti", "Ti", "Ti", "Al", "Al", "Al", "Al", "Al", "Al"], "positions_angstrom": [[-9.149, -8.803, 5.5], [-7.624, -11.444, 5.5], [-7.624, -6.162, 5.5], [-6.099, -8.803, 5.5], [-6.099, -3.521, 5.5], [-4.574, -6.162, 5.5], [-4.574, -0.88, 5.5], [-3.05, -3.521, 5.5], [-3.05, 1.76, 5.5], [-1.525, -0.88, 5.5], [-7.624, -9.683, 7.73], [-10.674, -9.683, 7.73], [-6.099, -7.042, 7.73], [-9.149, -7.042, 7.73], [-4.575, -4.402, 7.73], [-7.624, -4.402, 7.73], [-3.05, -1.761, 7.73], [-6.099, -1.761, 7.73], [-1.525, 0.88, 7.73], [-4.575, 0.88, 7.73], [-6.099, -10.564, 8.892], [-9.149, -10.564, 8.892], [-4.574, -7.923, 8.892], [-7.624, -7.923, 8.892], [-3.05, -5.282, 8.892], [-6.099, -5.282, 8.892], [-1.525, -2.641, 8.892], [-4.574, -2.641, 8.892], [-0.0, -0.0, 8.892], [-3.05, -0.0, 8.892], [-9.148, -8.803, 10.03], [-7.624, -11.444, 10.03], [-7.624, -6.162, 10.03], [-6.099, -8.803, 10.03], [-6.099, -3.521, 10.03], [-4.574, -6.162, 10.03], [-4.574, -0.88, 10.03], [-3.049, -3.521, 10.03], [-3.049, 1.76, 10.03], [-1.525, -0.88, 10.03], [-7.624, -9.679, 12.297], [-10.675, -9.681, 12.298], [-6.102, -7.035, 12.309], [-9.146, -7.035, 12.306], [-4.575, -4.399, 12.312], [-7.626, -4.403, 12.312], [-3.056, -1.768, 12.307], [-6.108, -1.763, 12.31], [-1.53, 0.878, 12.298], [-4.58, 0.877, 12.298], [-9.15, -8.8, 14.565], [-7.628, -11.452, 14.562], [-7.625, -6.171, 14.6], [-6.1, -8.805, 14.579], [-6.106, -3.53, 14.598], [-4.577, -6.16, 14.596], [-4.579, -0.887, 14.582], [-3.049, -3.526, 14.604], [-10.676, -11.445, 14.565], [-1.533, -0.888, 14.57], [-6.096, -10.565, 15.706], [-9.162, -10.58, 15.706], [-4.589, -7.936, 15.735], [-7.628, -7.936, 15.739], [-3.054, -5.296, 15.753], [-6.092, -5.283, 15.748], [-1.52, -2.642, 15.738], [-4.579, -2.633, 15.741], [-0.0, 0.009, 15.717], [-3.053, -0.007, 15.712], [-7.651, -9.72, 16.815], [-10.656, -9.65, 16.872], [-6.101, -7.038, 16.882], [-9.158, -7.061, 16.924], [-4.559, -4.37, 16.906], [-7.652, -4.443, 16.89], [-3.046, -1.749, 16.914], [-6.109, -1.766, 16.885], [-1.546, 0.848, 16.877], [-4.564, 0.91, 16.83], [-9.826, -8.175, 19.456], [-7.22, -3.674, 19.478], [-12.39, -12.607, 19.467], [-12.073, -6.771, 19.457], [-9.588, -2.496, 19.484], [-14.612, -11.187, 19.456], [-9.649, -5.288, 19.318], [-7.173, -0.864, 19.3], [-12.222, -9.66, 19.29], [-7.42, -6.565, 19.3], [-4.826, -2.21, 19.317], [-9.938, -11.003, 19.29], [-8.043, -5.078, 21.712], [-5.506, -0.688, 21.711], [-10.593, -9.494, 21.701], [-10.337, -3.772, 21.714], [-7.793, 0.636, 21.707], [-12.872, -8.161, 21.698], [-10.458, -6.627, 21.718], [-7.92, -2.222, 21.726], [-13.002, -11.027, 21.713], [-8.178, -7.943, 21.718], [-5.627, -3.546, 21.727], [-10.716, -12.347, 21.712], [-8.841, -6.459, 24.048], [-6.3, -2.058, 24.048], [-11.382, -10.861, 24.048], [-11.128, -5.139, 24.048], [-8.587, -0.737, 24.048], [-13.669, -9.54, 24.048], [-11.255, -8.0, 24.048], [-8.714, -3.598, 24.048], [-13.796, -12.401, 24.048], [-8.968, -9.32, 24.048], [-6.426, -4.919, 24.048], [-11.509, -13.722, 24.048], [-9.663, -7.884, 26.356], [-7.122, -3.482, 26.356], [-12.204, -12.285, 26.356], [-11.95, -6.563, 26.356], [-9.409, -2.162, 26.356], [-14.491, -10.964, 26.356], [-9.536, -5.022, 26.356], [-6.995, -0.621, 26.356], [-12.077, -9.424, 26.356], [-7.249, -6.343, 26.356], [-4.708, -1.942, 26.356], [-9.79, -10.744, 26.356]]}, "structure_relaxed_by_DFT": {"cell_angstrom": [[-4.574, 2.641, 0.0], [-7.624, -13.204, 0.0], [0.0, 0.0, 31.856]], "elements": ["Al", "Al", "Al", "Al", "Al", "Al", "Al", "Al", "Al", "Al", "Ti", "Ti", "Ti", "Ti", "Ti", "Ti", "Ti", "Ti", "Ti", "Ti", "C", "C", "C", "C", "C", "C", "C", "C", "C", "C", "Ti", "Ti", "Ti", "Ti", "Ti", "Ti", "Ti", "Ti", "Ti", "Ti", "Al", "Al", "Al", "Al", "Al", "Al", "Al", "Al", "Al", "Al", "Ti", "Ti", "Ti", "Ti", "Ti", "Ti", "Ti", "Ti", "Ti", "Ti", "C", "C", "C", "C", "C", "C", "C", "C", "C", "C", "Ti", "Ti", "Ti", "Ti", "Ti", "Ti", "Ti", "Ti", "Ti", "Ti", "Ti", "Ti", "Ti", "Ti", "Ti", "Ti", "Al", "Al", "Al", "Al", "Al", "Al", "Ti", "Ti", "Ti", "Ti", "Ti", "Ti", "Al", "Al", "Al", "Al", "Al", "Al", "Ti", "Ti", "Ti", "Ti", "Ti", "Ti", "Al", "Al", "Al", "Al", "Al", "Al", "Ti", "Ti", "Ti", "Ti", "Ti", "Ti", "Al", "Al", "Al", "Al", "Al", "Al"], "positions_angstrom": [[-9.149, -8.803, 5.5], [-7.624, -11.444, 5.5], [-7.624, -6.162, 5.5], [-6.099, -8.803, 5.5], [-6.099, -3.521, 5.5], [-4.574, -6.162, 5.5], [-4.574, -0.88, 5.5], [-3.05, -3.521, 5.5], [-3.05, 1.76, 5.5], [-1.525, -0.88, 5.5], [-7.624, -9.683, 7.73], [-10.674, -9.683, 7.73], [-6.099, -7.042, 7.73], [-9.149, -7.042, 7.73], [-4.575, -4.402, 7.73], [-7.624, -4.402, 7.73], [-3.05, -1.761, 7.73], [-6.099, -1.761, 7.73], [-1.525, 0.88, 7.73], [-4.575, 0.88, 7.73], [-6.099, -10.564, 8.892], [-9.149, -10.564, 8.892], [-4.574, -7.923, 8.892], [-7.624, -7.923, 8.892], [-3.05, -5.282, 8.892], [-6.099, -5.282, 8.892], [-1.525, -2.641, 8.892], [-4.574, -2.641, 8.892], [-0.0, -0.0, 8.892], [-3.05, -0.0, 8.892], [-9.148, -8.803, 10.03], [-7.624, -11.444, 10.03], [-7.624, -6.162, 10.03], [-6.099, -8.803, 10.03], [-6.099, -3.521, 10.03], [-4.574, -6.162, 10.03], [-4.574, -0.88, 10.03], [-3.049, -3.521, 10.03], [-3.049, 1.76, 10.03], [-1.525, -0.88, 10.03], [-7.619, -9.688, 12.307], [-10.67, -9.682, 12.306], [-6.097, -7.037, 12.311], [-9.137, -7.042, 12.307], [-4.568, -4.401, 12.311], [-7.617, -4.406, 12.311], [-3.042, -1.769, 12.306], [-6.102, -1.765, 12.31], [-1.521, 0.88, 12.306], [-4.568, 0.88, 12.306], [-9.138, -8.801, 14.572], [-7.621, -11.454, 14.579], [-7.616, -6.166, 14.589], [-6.087, -8.807, 14.576], [-6.089, -3.531, 14.588], [-4.56, -6.159, 14.586], [-4.565, -0.888, 14.572], [-3.042, -3.523, 14.589], [-10.663, -11.438, 14.578], [-1.516, -0.882, 14.57], [-6.082, -10.564, 15.713], [-9.146, -10.573, 15.731], [-4.577, -7.926, 15.737], [-7.61, -7.93, 15.726], [-3.039, -5.294, 15.734], [-6.076, -5.282, 15.732], [-1.51, -2.646, 15.717], [-4.57, -2.633, 15.74], [0.012, 0.003, 15.735], [-3.04, -0.005, 15.708], [-7.624, -9.705, 16.831], [-10.648, -9.654, 16.88], [-6.092, -7.034, 16.859], [-9.131, -7.05, 16.904], [-4.537, -4.372, 16.902], [-7.621, -4.439, 16.874], [-3.027, -1.755, 16.879], [-6.104, -1.771, 16.866], [-1.534, 0.846, 16.895], [-4.562, 0.887, 16.835], [-9.837, -8.141, 19.446], [-7.234, -3.622, 19.453], [-12.382, -12.53, 19.462], [-12.092, -6.742, 19.46], [-9.611, -2.451, 19.468], [-14.62, -11.152, 19.435], [-9.656, -5.256, 19.295], [-7.166, -0.819, 19.247], [-12.221, -9.616, 19.283], [-7.423, -6.526, 19.245], [-4.824, -2.156, 19.289], [-9.929, -10.968, 19.29], [-8.07, -5.082, 21.698], [-5.535, -0.694, 21.689], [-10.622, -9.503, 21.703], [-10.37, -3.782, 21.695], [-7.819, 0.627, 21.699], [-12.898, -8.164, 21.698], [-10.484, -6.628, 21.705], [-7.949, -2.224, 21.71], [-13.026, -11.029, 21.707], [-8.202, -7.944, 21.708], [-5.655, -3.548, 21.711], [-10.742, -12.35, 21.704], [-8.865, -6.465, 24.026], [-6.324, -2.063, 24.026], [-11.406, -10.866, 24.026], [-11.152, -5.144, 24.026], [-8.611, -0.743, 24.026], [-13.694, -9.546, 24.026], [-11.279, -8.005, 24.026], [-8.738, -3.604, 24.026], [-13.821, -12.406, 24.026], [-8.992, -9.325, 24.026], [-6.451, -4.924, 24.026], [-11.534, -13.727, 24.026], [-9.688, -7.889, 26.334], [-7.146, -3.488, 26.334], [-12.229, -12.29, 26.334], [-11.975, -6.568, 26.334], [-9.434, -2.167, 26.334], [-14.516, -10.97, 26.334], [-9.561, -5.028, 26.334], [-7.019, -0.626, 26.334], [-12.102, -9.429, 26.334], [-7.274, -6.348, 26.334], [-4.732, -1.947, 26.334], [-9.815, -10.75, 26.334]]}, "work_of_adhesion_is_capped": "The calculated work to part is larger than the metal's own work of cohesion, so the work of adhesion is the latter. The work to part is the interface's, and a margin of under about 0.1 J/m² doesn't settle which would break first.", "run_times": ["search of a film's placings with PET-MAD (128 atoms): 42 s on 16 vCPUs (AMD EPYC).", "r²SCAN+rVV10 relaxation of a slab, 5 runs (48 to 128 atoms): 43 to 1,048 s each on 16 vCPUs (AMD EPYC, Intel Xeon)."]}